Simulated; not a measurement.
{"formula": "CuNiSbS4", "space_group": "Imma", "property": "effective masses", "method": {"name": "r²SCAN without spin–orbit coupling or phonons, as the bare bands' conductivity masses, averaged over each edge's carriers at 300 K", "program": "The DFT code and BoltzTraP2 26.3.1", "known_error": "We have no test on magnets, whose masses depend strongly on the functional."}, "notes": ["A carrier's mass is the harmonic mean over directions.", "The distance to the next band is the least at one k-point, among the states within 0.1 eV of the edge.", "The moments are held in their order, which a real crystal may have lost at 300 K. Another order, even of nearly the same energy, can halve or double a heavy mass.", "The remaining notes are on the crystal's structure and ground state.", "r²SCAN can choose the wrong magnetic order, or give one to a crystal that really has none."], "caution": "Some of these results are doubtful; see the notes after them.", "structure": {"cell": {"a": 7.115, "b": 7.276, "c": 10.009}, "sites": [["Cu", "4e", 0, 0.25, 0.6464], ["Ni", "4c", 0.25, 0.25, 0.25], ["Sb", "4a", 0, 0, 0], ["S", "8h", 0, 0.0248, 0.2478], ["S", "8i", 0.2456, 0.25, 0.4927]], "relaxed_in": "r²SCAN", "starting_structure": "a calculated one from the Alexandria database"}, "values": {"electron_mass_mₑ": 0.5, "electron_masses_by_direction_mₑ": {"along c": 0.38, "along a": 0.5, "along b": 0.74}, "electron_density_of_states_mass_mₑ": 0.61, "effective_density_of_conduction_states_at_300_K_per_cm3": 1.2e+19, "distance_to_the_next_conduction_band_of_its_spin_eV": 0.02, "hole_mass_mₑ": 1.2, "hole_masses_by_direction_mₑ": {"along b": 0.67, "along a": 1.3, "along c": 3.2}, "hole_density_of_states_mass_mₑ": 2.0, "effective_density_of_valence_states_at_300_K_per_cm3": 7e+19, "distance_to_the_next_valence_band_of_its_spin_eV": 0.0}, "ground_state": {"method": "r²SCAN", "program": "dft", "energy_above_hull_meV_per_atom": 25, "magnetic_order": "antiferromagnetic"}, "notes_on_the_results": {"notes": ["The gap of these bands, 0.12 eV, is well under HSE06's, 0.67, but HSE06 can overstate the gaps of such compounds, so either may be the nearer.", "The real crystal may be a metal, without these band edges.", "The magnetic cell is twice as large as the crystal's primitive cell. That folds the bands, so the next band can be the same one, brought from another wavevector.", "The remaining notes are on the crystal's structure and ground state.", "The ground state's band edges weren't searched for again with spin–orbit coupling, so its gap with that may be too wide.", "Calculated moments can open a gap as narrow as this crystal's in one that is really a metal, as r²SCAN's do in TaSe₂, though a real gap may also be wider."]}, "run_times": {"this_property": ["r²SCAN single point with band energies, 9 runs (28 atoms, 72 k-points, spin-polarised): from 16 s (bands at 1 k-point) to 2.0 min (bands at 160 k-points) on 16 vCPUs, summing to 12 min.", "BoltzTraP2, band interpolation and Boltzmann transport (28 atoms, 14 bands, 650 irreducible k-points): 9 s on 4 vCPUs (AMD EPYC).", "Together these used 3.2 vCPU-hours."]}}